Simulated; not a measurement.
{"formula": "PtGeSe", "space_group": "Pca2_1", "property": "point defect", "of": {"defect": "O on Se's site"}, "method": {"name": "r²SCAN supercell at one k-point, searched from several starting structures in PBEsol, corrected for its size, and set against HSE06's band edges", "program": "VASP 6.6.1, with our DFT code for the band edges and the permittivity, and pydefect 0.10.1 for the correction", "known_error": "This sort of defect wasn't checked systematically, but donors' levels deeper than 0.1 eV were 0.4 eV from measured ones on average, and anion vacancies' 0.6 eV; formation energies were 0.5 eV off for Schottky and Frenkel pairs, nearly all in halides, and a like calculation of neutral oxygen vacancies was 0.8 eV off."}, "notes": ["Charges from +2 to −2 were calculated, in a supercell of 48 atoms whose images lie 10.5 Å apart. There, at one mean-value k-point, away from Γ, VASP relaxed 15 defect structures with PBEsol, and then, with r²SCAN, the best at each charge that the defect held. A relaxation stops, often at its first step in the second functional, once it is predicted to gain under 4 meV more in the first or 8 meV in the second, and that gain is counted. One that runs out of steps may have up to 50 meV left. The size correction (after Kumagai and Oba) uses a static permittivity of 23 to 26 by axis.", "O₂ is taken as no richer than at 1000 K and 1 bar, and all else is at 0 K.", "An electron that might trap itself beside it wasn't sought. Only the nearest neighbours are listed, so longer bonds may be left out."], "caution": "Some of these results are doubtful; see the notes after them.", "structure": {"cell": {"a": 6.054, "b": 6.111, "c": 6.025}, "sites": [["Pt", "4a", -0.0095, 0.2605, 0], ["Ge", "4a", 0.1177, 0.6253, 0.1212], ["Se", "4a", 0.1166, 0.1368, 0.3886]], "relaxed_in": "r²SCAN", "starting_structure": "a measured one from the Crystallography Open Database"}, "values": {"host_band_gap_eV": 0.85, "stable_charges": [0], "transition_levels": [], "formation_energy_with_fermi_level_at_valence_band_top_eV": {"0": 1.56}, "formation_energy_with_fermi_level_in_mid_gap_eV": 1.56, "growth_for_these_energies": {"favours_the_defect": "most", "chemical_potentials_from_elements_at_0_K_eV": {"O": -2.21, "Se": -0.69}, "in_equilibrium_with": ["solid GeO₂ from the Materials Project", "solid Pt₂Ge (structure by analogy)"]}}, "ground_state": {"method": "r²SCAN", "program": "our DFT code", "energy_above_hull_meV_per_atom": 0, "magnetic_order": "none"}, "notes_on_the_results": {"notes": ["Aligned by the mean electrostatic potential, HSE06's valence-band top lies 0.16 eV below r²SCAN's, and its conduction-band bottom 0.08 eV above r²SCAN's, whose gap is 0.61 eV with the supercell's settings. These values leave out spin–orbit coupling, which hardly changes the ground state's gap. Unless it is said below, a deep level stays put while those edges move, so its depth changes by that edge's shift.", "The defect is neutral at every Fermi level, with no level in the gap.", "At a charge of 0, it has 1 Ge at 1.87 Å and 3 Pt at 2.43 to 2.78 Å, where Se had 1 Ge at 2.47 Å and 3 Pt at 2.58 to 2.60 Å, and lies 0.3 Å off the site.", "With the Fermi level at the valence-band top, the formation energy is 3.40 eV at a charge of +2. By these runs that charge is never stable, and in a larger cell the defect may not keep it.", "The remaining notes are on the crystal's structure and ground state.", "At its size, the gap in r²SCAN is typically 20 to 40% too narrow, by our tests, and can be under half the real one."]}, "run_times": {"this_property": ["Our DFT code, HSE06 single point with band energies (12 atoms, 5×5×5 k-mesh, bands at 6 k-points): 4.4 min on 16 vCPUs (AMD EPYC).", "Our DFT code, HSE06 single point (12 atoms, 5×5×5 k-mesh): 2.8 min on 16 vCPUs (AMD EPYC).", "Our DFT code, r²SCAN single point with band energies (12 atoms, 5×5×5 k-mesh, bands at 4 k-points): 18 s on 4 vCPUs (AMD EPYC).", "Our DFT code, r²SCAN DFPT Γ-point phonons, permittivity and Born charges with their ground state (12 atoms, 96 k-points, 8×8×8 k-mesh for the density and further k-points of its own for the field's response): 3.2 min on 16 vCPUs (AMD EPYC).", "pydefect, finite-size charge corrections, 14 runs: 2 s each on 4 vCPUs (AMD EPYC), summing to 28 s.", "Its runs, timed or not, include those on the perfect crystal, and any on an element, but not those behind its hull of competing phases."]}}